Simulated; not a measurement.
{"formula": "Hf2CrFe3", "space_group": "R-3m", "property": "relaxed structure and formation energy", "method": {"name": "r²SCAN", "program": "dft", "known_error": "On magnetic metals in our tests, it missed measured formation enthalpies by 0.08 eV per atom and volumes by 2% on average. Its competing phases and elements may have used any of our builds. Put on one zero, their energies agreed within 0.13 meV per atom in nine of ten, but about one magnetic run in fifty ended in another state."}, "notes": ["A learned potential took the relaxation's first steps, and DFT finished it. No distortion of lower symmetry was looked for, except any that an order of spins or orbitals brings, so the crystal may be unstable against one.", "The values with spin–orbit coupling rest on a further run, with no atom moved and the spins started along c. All the others leave it out.", "The hull is built from a list of measured and predicted phases of these elements, in the same method. Most of those were relaxed by a learned potential and then loosely by DFT, which in a few left the potential's cell as it was.", "In our tests the cohesive energies of 22 transition metals missed by 0.4 eV per atom on average, and a compound carries its elements' errors in proportion.", "The states at the Fermi level are averaged over about 0.1 eV.", "Our list of phases has no other structure of this formula, so none was compared.", "r²SCAN puts the magnetic metals Cr, Fe and Co too low in energy beside many of their compounds, so one that has been made can seem unstable, most of all where that element is among its competing phases. In our tests, the formation energies of CoSb, Co₂P, Zr₂Co, HfCo₂, FeGe, FeSi and Cr₃Si lay about 0.1 to 0.2 eV per atom above measured ones, but those of Pt's alloys with Cr or Fe (CrPt₃, FePt, FePt₃ and Fe₃Pt) lay about as far below.", "r²SCAN can give a metal moments that are too large, or that the real one lacks, and can choose the wrong order."], "caution": "Some of these results are doubtful; see the notes after them.", "values": {"formation_energy_eV_per_atom": -0.098, "energy_above_hull_meV_per_atom": 94, "cohesive_energy_eV_per_atom": 5.13, "band_gap_eV": 0.0, "states_at_fermi_level_per_eV_per_atom": 0.78, "unenhanced_sommerfeld_coefficient_mJ_per_K2_per_mol_of_atoms": 1.84, "density_g_per_cm3": 11.0, "volume_Å3_per_atom": 14.5, "magnetic_order": "antiferromagnetic", "kind_of_order_is_decided_in_this_method": true, "net_moment_μB_per_formula_unit": 0.0, "formation_energy_with_spin_orbit_eV_per_atom": -0.103, "band_gap_with_spin_orbit_eV": 0.0, "states_at_fermi_level_with_spin_orbit_per_eV_per_atom": 0.79, "dimensions_of_bonding": 3, "is_polar": false, "nearest_neighbours_Å": {"Cr–Fe": 2.49, "Hf–Fe": 2.91}, "neighbours": {"Hf": "9 Fe (6 at 2.91 and 3 at 2.92 Å), 3 Cr at 2.92 Å and 4 Hf (1 at 3.03 and 3 at 3.05 Å)", "Cr": "6 Fe at 2.49 Å and 6 Hf at 2.92 Å [icosahedron]", "Fe": "2 Cr at 2.49 Å, 4 Fe at 2.49 Å and 6 Hf (4 at 2.91 and 2 at 2.92 Å) [icosahedron]"}, "lowest_mixture_of_other_formulas": [{"formula": "HfFe2", "space_group": "Fd-3m", "share_of_atoms": 0.75, "formation_energy_eV_per_atom": -0.256, "structure_is_from": "the Materials Project"}, {"formula": "Cr", "share_of_atoms": 0.167}, {"formula": "Hf", "share_of_atoms": 0.083}], "energy_above_that_mixture_meV_per_atom": 94}, "structure": {"cell": {"a": 4.975, "c": 12.175}, "sites": [["Hf", "6c", 0, 0, 0.3754], ["Cr", "3a", 0, 0, 0], ["Fe", "9d", 0.5, 0, 0.5]], "relaxed_in": "r²SCAN", "before_relaxation": {"source": "a calculated one from the Alexandria database", "space_group": "R-3m", "cell": {"a": 5.003, "c": 11.635}, "sites": [["Hf", "6c", 0, 0, 0.3733], ["Cr", "3a", 0, 0, 0], ["Fe", "9d", 0.5, 0, 0.5]]}}, "notes_on_the_results": {"notes": ["The formation energy is relative to hcp Hf, antiferromagnetic bcc Cr and ferromagnetic bcc Fe.", "In its magnetic order, a distortion shifts atoms by up to 0.01 Å, which is averaged out in the structure that is given."]}, "run_times": {"relaxation_and_ground_state": ["The learned potential PET-OMat, first guess at the structure, which DFT may not use (6 atoms): 10 s on 4 vCPUs (AMD EPYC).", "r²SCAN single point, 3 runs (6 atoms, spin-polarised): from 23 s (5×5×5 k-mesh) to 45 s (8×8×8 k-mesh, light settings) on 4 vCPUs (AMD EPYC), summing to 1.7 min.", "r²SCAN relaxation, 5 runs (spin-polarised): from 10 s (6 atoms, 432 k-points, 4 steps) to 29 s (6 atoms, 432 k-points, 7 steps) on 16 vCPUs (AMD EPYC), summing to 92 s.", "r²SCAN single point, 11 runs: from 10 s (6 atoms, 8×8×8 k-mesh, light settings) to 77 s (6 atoms, 8×8×8 k-mesh, spin-polarised, light settings) on 4 vCPUs (AMD EPYC), summing to 5.8 min.", "r²SCAN single point, 6 runs (12 atoms, spin-polarised): from 17 s to 28 s (both of those: 256 k-points, light settings) on 16 vCPUs (AMD EPYC), summing to 2.2 min.", "r²SCAN single point with band energies (12 atoms, 512 k-points, bands at 150 k-points, spin-polarised): 51 s on 16 vCPUs (AMD EPYC).", "r²SCAN single point with density of states (12 atoms, 108 k-points, 864-point k-mesh for the density of states, spin-polarised): 19 s on 16 vCPUs (AMD EPYC).", "r²SCAN+SOC single point with density of states (12 atoms, 108 k-points, 864-point k-mesh for the density of states): 51 s on 16 vCPUs (AMD EPYC).", "Together these used 2.1 vCPU-hours."]}}